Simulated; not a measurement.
{"formula": "LaRhCuAl5", "space_group": "Imm2", "property": "relaxed structure and formation energy", "method": {"name": "r²SCAN", "program": "dft", "known_error": "On alloys and other crystals with few anions or none in our tests, it missed measured formation enthalpies by 0.05 eV per atom and volumes by 1.5% on average. Its competing phases and elements may have used any of our builds. Put on one zero, their energies agreed within 0.13 meV per atom in nine of ten, but about one magnetic run in fifty ended in another state."}, "notes": ["A learned potential took the relaxation's first steps, and DFT finished it. No distortion of lower symmetry was looked for, except any that an order of spins or orbitals brings, so the crystal may be unstable against one.", "The hull is built from a list of measured and predicted phases of these elements, in the same method. Most of those were relaxed by a learned potential and then loosely by DFT, which in a few left the potential's cell as it was.", "In our tests the cohesive energies of 22 transition metals missed by 0.4 eV per atom on average, and a compound carries its elements' errors in proportion.", "The states at the Fermi level are averaged over about 0.1 eV.", "A label such as Al1 counts that element's sites, in the structure's order.", "The formation energy is relative to double hcp La, fcc Rh, fcc Cu and fcc Al.", "Our list of phases has no other structure of this formula, so none was compared."], "values": {"formation_energy_eV_per_atom": -0.644, "energy_above_hull_meV_per_atom": 10, "cohesive_energy_eV_per_atom": 4.55, "band_gap_eV": 0.0, "states_at_fermi_level_per_eV_per_atom": 0.32, "unenhanced_sommerfeld_coefficient_mJ_per_K2_per_mol_of_atoms": 0.75, "density_g_per_cm3": 5.1, "volume_Å3_per_atom": 17.92, "magnetic_order": "none", "dimensions_of_bonding": 3, "is_polar": true, "nearest_neighbours_Å": {"Cu–Al": 2.35, "Rh–Al": 2.36, "La–Cu": 3.19}, "neighbours": {"La": "2 Cu at 3.19 Å, 2 Rh at 3.35 Å and 14 Al at 3.37 to 3.69 Å", "Rh": "7 Al (1 at 2.36, 2 at 2.48 and 4 at 2.55 Å) and 2 La at 3.35 Å", "Cu": "7 Al (1 at 2.35, 2 at 2.45 and 4 at 2.60 Å) and 2 La at 3.19 Å", "Al1": "1 Cu at 2.35 Å, 1 Rh at 2.36 Å (Cu–Al–Rh 180°), 8 Al (4 at 2.85 and 4 at 2.91 Å) and 2 La at 3.59 Å", "Al2": "1 Cu at 2.45 Å, 2 Rh at 2.55 Å, 6 Al at 2.68 to 3.05 Å and 3 La (2 at 3.37 and 1 at 3.69 Å)", "Al3": "1 Rh at 2.48 Å, 2 Cu at 2.60 Å, 6 Al at 2.72 to 3.05 Å and 3 La (2 at 3.40 and 1 at 3.61 Å)"}, "lowest_mixture_of_other_formulas": [{"formula": "LaCuAl3", "space_group": "I4mm", "share_of_atoms": 0.422, "formation_energy_eV_per_atom": -0.513, "structure_is_from": "the Materials Project"}, {"formula": "Rh2Al5", "space_group": "P6_3/mmc", "share_of_atoms": 0.26, "formation_energy_eV_per_atom": -0.797, "structure_is_from": "the Materials Project"}, {"formula": "La2Rh3Al9", "space_group": "Cmcm", "share_of_atoms": 0.236, "formation_energy_eV_per_atom": -0.833, "structure_is_from": "the Materials Project"}, {"formula": "LaCu6Al5", "space_group": "Fddd", "share_of_atoms": 0.081, "formation_energy_eV_per_atom": -0.406, "structure_is_by_analogy": true}], "energy_above_that_mixture_meV_per_atom": 10}, "structure": {"cell": {"a": 4.067, "b": 7.17, "c": 9.832}, "sites": [["La", "2a", 0, 0, 0], ["Rh", "2b", 0, 0.5, 0.2287], ["Cu", "2b", 0, 0.5, 0.7496], ["Al", "2b", 0, 0.5, 0.9885], ["Al", "4d", 0, 0.1866, 0.6503], ["Al", "4d", 0, 0.1897, 0.3398]], "relaxed_in": "r²SCAN", "before_relaxation": {"source": "a calculated one from the Open Quantum Materials Database", "space_group": "Imm2", "cell": {"a": 4.074, "b": 7.236, "c": 9.854}, "sites": [["La", "2a", 0, 0, 0], ["Rh", "2b", 0, 0.5, 0.2314], ["Cu", "2b", 0, 0.5, 0.7481], ["Al", "2b", 0, 0.5, 0.9901], ["Al", "4d", 0, 0.187, 0.6485], ["Al", "4d", 0, 0.1905, 0.344]]}}, "notes_on_the_results": {"notes": ["No lower state came from starting with parallel spins."]}, "run_times": {"relaxation_and_ground_state": ["The learned potential PET-MAD, first guess at the structure, which DFT may not use (8 atoms): 13 s on 4 vCPUs (AMD EPYC).", "r²SCAN single point, 5 runs (8 atoms): from 12 s (288 k-points, light settings) to 23 s (640 k-points) on 4 vCPUs (AMD EPYC), summing to 89 s.", "r²SCAN relaxation (8 atoms, 288 k-points, 5 steps): 10 s on 16 vCPUs (AMD EPYC).", "r²SCAN single point with band energies (8 atoms, 288 k-points, bands at 244 k-points): 12 s on 16 vCPUs (AMD EPYC).", "Together these used 13 vCPU-minutes."]}}